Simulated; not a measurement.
{"formula": "V2O5", "space_group": "P2_1/c", "property": "large polarons", "method": {"name": "r²SCAN+rVV10, by Fröhlich's model and Feynman's solution of it, from the band masses, the Born charges and the vibrations at Γ, with the response to a field in r²SCAN", "program": "dft", "known_error": "In our tests on six simple semiconductors and halides, the electrons' coupling lay within 20% of the value that follows from measurements in five (listed by Devreese, arXiv:cond-mat/0004497) and was half of it in CuCl (whose measured phonon we took from memory), and holes, edges of d or f bands and compounds of Pb, Bi or Po weren't tested."}, "notes": ["Masses are in electron masses, at the polar phonons' energy from each band edge, and α is the Fröhlich coupling. The model leaves out short-range forces, which can trap a carrier whatever its α.", "Here k is in the reciprocal vectors of the cell that is given.", "The remaining notes are on the crystal's structure and ground state.", "In our tests on thirteen oxides of pentavalent V, the gap in r²SCAN was from 13% narrower than the measured one to 30% wider, and more often wider."], "caution": "The crystal's structure or ground state is in some doubt; see the notes after the results.", "values": {"electron_frohlich_coupling": 1.42, "electron_polaron_binding_meV": 154, "electron_polaron_mass_m_e": 1.6, "hole_frohlich_coupling": null, "hole_polaron_binding_meV": null, "hole_polaron_mass_m_e": null, "mean_longitudinal_polar_phonon_meV": 107}, "structure": {"cell": {"a": 5.078, "b": 5.363, "c": 7.907, "beta": 114.57}, "sites": [["V", "4e", 0.2901, 0.0352, 0.219], ["O", "2a", 0, 0, 0], ["O", "4e", 0.1864, 0.5587, 0.8712], ["O", "4e", 0.4305, 0.1573, 0.7801]], "relaxed_in": "r²SCAN+rVV10", "starting_structure": "a calculated one from the Alexandria database"}, "ground_state": {"method": "r²SCAN+rVV10", "program": "dft", "energy_above_hull_meV_per_atom": 63, "magnetic_order": "none"}, "notes_on_the_results": {"notes": ["ε∞ is 4.37 and ε₀ is 9.28, and 1/ε∞ − 1/ε₀, as a mean over directions, is 0.116. The longitudinal polar modes that screen most lie between 94 and 134 meV.", "Electrons, at Γ: the conductivity mass is 1.2, and α uses ⟨√m⟩² = 1.2. Summed over the polar modes, α is 1.42, and with a mean phonon of 107 meV the length √(ħ/2mω) is 5.5 Å. That is only a few atomic spacings, so the model's values are rough. The polaron is bound by 154 meV, and its mass is 1.6. With the band's anisotropy, the coupling adds to the polaron's mass, to first order, as α = 1.65 would in a round band. By direction and band, the masses run from about 0.68 to 3.3 or more, so one mass stands for them only roughly.", "Holes, at Γ: the conductivity mass is 4.9, and α uses ⟨√m⟩² = 5.2. Summed over the polar modes, α is 3.03, and with a mean phonon of 107 meV the length √(ħ/2mω) is 2.6 Å. The polaron is bound by 338 meV, and its mass is 12. With the band's anisotropy, the coupling adds to the polaron's mass, to first order, as α = 4.34 would in a round band. By direction and band, the masses run from about 1.2 to 22 or more, so one mass stands for them only roughly. The polaron's binding and mass are unsure, and α is rough, since the length is too short for a model that treats the crystal as a continuum. Many carriers would lie further from the edge than the band was followed, so the conductivity mass and the polaron's mass are rough. None of these numbers for the holes counts as a value, since in r²SCAN+rVV10 another valley at a point near k = (0.49, 0, −0.04), or a flat stretch of the band, lies within 0.05 eV of their edge, and the model leaves that out.", "Each band within 0.12 eV of an edge is calculated out to 0.4 Å⁻¹ from it, and interpolated smoothly between the calculated directions. The conductivity mass is from the carriers' mean squared speed in those bands, by Boltzmann's weights. Their kT is set to two fifths of the phonons' energy, so that a parabolic band's current would be carried at that energy.", "For the coupling and the range of masses, a band is taken as a parabola in each direction, which understates α and the polaron's mass where it flattens further out. Where it doesn't reach the phonons' energy, the parabola is fitted where it comes nearest to that, and is rough. In the coupling, a split-off band counts by its Boltzmann factor at 300 K, or is left out if it's over 0.04 eV away and flat in some direction. A polaron's mass is the conductivity mass times the factor that Feynman's whole solution gives for the ellipsoid that best fits its band.", "The remaining notes are on the crystal's structure and ground state.", "The crystal lies 63 meV per atom above another structure of this formula, one from our own calculations in space group P4/n.", "Another structure of this formula, a measured one (COD 2020756) in space group Pmmn, lies 49 meV per atom below the crystal."]}, "run_times": {"this_property": ["r²SCAN+rVV10 finite-difference Γ-point phonons with their ground state (14 atoms, 80 k-points): 90 s on 16 vCPUs (AMD EPYC).", "r²SCAN DFPT permittivity and Born charges with their ground state (14 atoms, 80 k-points, further k-points of its own for the field's response): 13 s on 16 vCPUs (AMD EPYC).", "r²SCAN+rVV10 single point with band energies (14 atoms, 48 k-points, bands at 105 k-points): 9 s on 16 vCPUs (AMD EPYC).", "r²SCAN+rVV10 single point with band energies, 2 runs (14 atoms, 48 k-points): 9 s (bands at 15 k-points) and 11 s (bands at 20 k-points) on 4 vCPUs (AMD EPYC).", "Together these used 31 vCPU-minutes."]}}